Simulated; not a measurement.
{"formula": "KMgNpTe3", "space_group": "P2_1/m", "property": "magnetic ground state among collinear orders", "method": {"name": "r²SCAN+rVV10", "program": "dft", "known_error": "On compounds of Ce, Yb and the actinides in our tests, it told rightly whether a magnet has a net moment or is an antiferromagnet in 29 of 41, and gave moments to 30 of 43 that have no magnetic order."}, "notes": ["The moments are spins alone, and a site's is that within a sphere whose radius is about 0.4 of its atom's shortest bond.", "The values with spin–orbit coupling rest on a further run, with no atom moved and the spins started along c. All the others leave it out. A small change in an actinide's spin doesn't show that the coupling matters little.", "A partly filled 5f shell has several states in r²SCAN, and a calculation can end in one that is up to 0.1 eV per atom above the lowest, with another gap and another ranking of the magnetic orders.", "The moments on neptunium are the spins alone, without the orbital moment, which opposes the spin and is usually as large or larger. The real moments on neptunium, and their order, may be quite different, or they may vanish.", "The fillings of the 5f orbitals in these states weren't compared, so some of the difference between them may not be a coupling of the spins.", "With moments on an open 5f shell, the gap in r²SCAN+rVV10 was typically one to two thirds of HSE06's in our tests, both without spin–orbit coupling, which may narrow them.", "With spin–orbit coupling a gap in r²SCAN+rVV10 is usually too narrow, so it needn't be nearer the real one than the gap without."], "caution": "Some of these results are doubtful; see the notes after them.", "structure": {"cell": {"a": 9.541, "b": 4.565, "c": 10.46, "beta": 105.01}, "sites": [["K", "2e", 0.2022, 0.25, 0.2327], ["Mg", "2e", 0.0852, 0.25, 0.6066], ["Np", "2e", 0.672, 0.25, 0.1399], ["Te", "2e", 0.0991, 0.25, 0.8705], ["Te", "2e", 0.5451, 0.25, 0.8321], ["Te", "2e", 0.7851, 0.25, 0.4699]], "relaxed_in": "r²SCAN+rVV10", "starting_structure": "a calculated one from the Alexandria database"}, "values": {"magnetic_order": "antiferromagnetic", "kind_of_order_is_decided_in_this_method": true, "net_moment_μB_per_formula_unit": 0.0, "site_moments_μB": {"Np": [3.84, -3.84]}, "with_spin_orbit": {"sizes_of_spin_moments_μB": {"Np": 3.69}}, "without_it_on_the_same_k_points": {"sizes_of_spin_moments_μB": {"Np": 3.84}}, "list_of_orders": [{"order": "the ground state's order (spins opposed in all of the Np–Np pairs at 4.42 Å, none at 7.85 Å and none at 8.73 Å)", "energy_meV_per_magnetic_atom": -197}, {"order": "spins opposed in all of the Np–Np pairs at 4.42 Å, all at 7.85 Å and all at 8.73 Å", "energy_meV_per_magnetic_atom": -197}, {"order": "spins opposed in all of the Np–Np pairs at 4.42 Å, none at 7.85 Å and all at 8.73 Å", "energy_meV_per_magnetic_atom": -196}, {"order": "spins opposed in half of the Np–Np pairs at 4.42 Å, half at 7.85 Å and half at 8.73 Å", "energy_meV_per_magnetic_atom": -195}, {"order": "parallel spins", "energy_meV_per_magnetic_atom": 0}]}, "ground_state": {"method": "r²SCAN+rVV10", "program": "dft", "energy_above_hull_meV_per_atom": 0}, "notes_on_the_results": {"notes": ["By their coarse meshes of k-points, the list's energies can be several meV off.", "Spins are opposed in all of the Np–Np pairs at 4.42 Å and in none at 4.56 Å. The spins form alternating (102) layers, 4.0 Å apart.", "This is the lowest state found from nine collinear starts. The list's distances and energies, per Np, are from rougher runs with fewer k-points, on the structure relaxed from parallel spins. With the two compared states relaxed and with the full k-points, this state lies 199 meV per Np below parallel spins. The list leaves out further states, from −0.3 up.", "The ground state's band edges weren't searched for again with spin–orbit coupling, so its gap with that may be too wide."]}}